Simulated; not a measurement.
{"formula": "TbAgCr2O8", "space_group": "I-4m2", "property": "relaxed structure and formation energy", "method": {"name": "r²SCAN", "program": "our DFT code", "known_error": "On compounds of trivalent lanthanides with 4f in the core in our tests, it missed measured volumes by 1.5% and five formation enthalpies by 0.1 eV per atom on average. Its competing phases and elements may have used any of our builds. Put on one zero, their energies agreed within 0.13 meV per atom in nine of ten, but about one magnetic run in fifty ended in another state."}, "notes": ["A learned potential took the relaxation's first steps, and DFT finished it. No distortion of lower symmetry was looked for, except any that an order of spins or orbitals brings, so the crystal may be unstable against one.", "The hull is built from a list of measured and predicted phases of these elements, in the same method. Most of those were relaxed by a learned potential and then loosely by DFT, which in a few left the potential's cell as it was.", "A label such as Cr1 counts that element's sites, in the structure's order.", "Our list of phases has no other structure of this formula, so none was compared.", "Tb is calculated as trivalent, with its 4f electrons held in the core, so their moment and levels are left out. Its PAW file is pslibrary's, regenerated with an added f projector that was set by agreement with VASP.", "Holding 4f in the core leaves false steps in formation energy from one lanthanide to the next. In our tests against measurement, and relative to La₂O₃, the sesquioxides in plain r²SCAN are bound too weakly by 0.4 eV for each Pr, 0.25 for Nd and 0.1 for Sm, and too strongly by up to 0.1 for Tb to Er and 0.2 for Tm. Gd's and Lu's, with 4f in the valence, are 0.15 and 0.2 too weak on that scale. The steps are smaller in alloys. The energy above the hull mostly cancels these steps. A frozen 4f shell overstates the lanthanides' contraction. In our r²SCAN tests against measured cells, insulators' volumes were typically 2% too large with Pr or Nd and 1 to 2% too small with Dy to Tm, against 0.5% too large with Y, La or Lu. Tb's filled 4f level can really lie above the anions' bands, and narrow the gap greatly. Tb₂O₃'s measured optical gap is 3.8 eV (quoted by Gillen et al., arXiv:1208.0503), while in our test HSE06 gave 5.1 with Tb's 4f shell frozen.", "The gap in r²SCAN is typically 20 to 30% too narrow, by our tests."], "structure": {"cell": {"a": 7.156, "c": 6.289}, "sites": [["Ag", "2a", 0, 0, 0], ["Tb", "2c", 0, 0.5, 0.25], ["Cr", "2b", 0, 0, 0.5], ["Cr", "2d", 0, 0.5, 0.75], ["O", "8i", 0.1879, 0, 0.6497], ["O", "8i", 0.3222, 0, 0.083]], "relaxed_in": "r²SCAN", "before_relaxation": {"source": "a calculated one from the Alexandria database", "space_group": "I-4m2", "cell": {"a": 7.258, "c": 6.361}, "sites": [["Ag", "2a", 0, 0, 0], ["Tb", "2c", 0, 0.5, 0.25], ["Cr", "2b", 0, 0, 0.5], ["Cr", "2d", 0, 0.5, 0.75], ["O", "8i", 0.1893, 0, 0.6491], ["O", "8i", 0.3225, 0, 0.0814]]}}, "values": {"formation_energy_eV_per_atom": -2.114, "energy_above_hull_meV_per_atom": 0, "band_gap_eV": 1.3, "gap_is_direct": true, "least_direct_gap_eV": 1.3, "density_g_per_cm3": 5.14, "volume_Å3_per_atom": 13.42, "magnetic_order_without_4f_moments": "none", "dimensions_of_bonding": 3, "is_polar": false, "nearest_neighbours_Å": {"Cr–O": 1.64, "Tb–O": 2.32, "Ag–O": 2.36}, "neighbours": {"Ag": "8 O (4 at 2.36 and 4 at 2.58 Å)", "Tb": "8 O (4 at 2.32 and 4 at 2.45 Å) [TbO₈ triangular dodecahedron]", "Cr1": "4 O at 1.64 Å [CrO₄ tetrahedron]", "Cr2": "4 O at 1.65 Å [CrO₄ tetrahedron, angles 101 to 114°]", "O1": "1 Cr at 1.64 Å, 1 Tb at 2.32 Å and 1 Ag at 2.58 Å", "O2": "1 Cr at 1.65 Å, 1 Ag at 2.36 Å and 1 Tb at 2.45 Å"}, "shortest_distances_of_other_pairs_Å": {"Ag–Cr": 3.14, "Tb–Cr": 3.14, "Ag–Tb": 3.91, "Cr–Cr": 3.91}, "lowest_mixture_of_other_formulas": [{"formula": "Tb2Cr3O12", "space_group": "Fddd", "share_of_atoms": 0.708, "formation_energy_eV_per_atom": -2.49, "structure_is_by_analogy": true}, {"formula": "Ag2CrO4", "space_group": "Pnma", "share_of_atoms": 0.292, "formation_energy_eV_per_atom": -1.17, "structure_is_from": "the Materials Project"}], "energy_above_that_mixture_meV_per_atom": -9}, "notes_on_the_results": {"notes": ["Through its 8 O, Ag shares edges with 4 Tb and 2 Cr, and corners with 4 Cr. Through its 8 O, Tb shares edges with 4 Ag and 2 Cr, and corners with 4 Cr. Through its 4 O, Cr1 shares edges with 2 Ag, and corners with 4 Tb. Through its 4 O, Cr2 shares edges with 2 Tb, and corners with 4 Ag.", "The formation energy is relative to fcc Ag, hcp Tb (taken without spin, though weak 5d moments would lower that metal by about 20 meV per atom in r²SCAN with 4f frozen), antiferromagnetic bcc Cr and O₂ molecules.", "No moments survive from a start with parallel spins.", "The band gap is direct, at Γ."]}, "run_times": {"relaxation_and_ground_state": ["The learned potential PET-OMat, first guess at the structure, which DFT may not use (12 atoms): 14 s on 4 vCPUs (AMD EPYC).", "Our DFT code, r²SCAN single point, 2 runs (12 atoms): 24 s (256 k-points) and 27 s (4×4×4 k-mesh, spin-polarised) on 4 vCPUs (Intel Xeon).", "Our DFT code, r²SCAN relaxation (12 atoms, 4×4×4 k-mesh, 5 steps): 18 s on 4 vCPUs (Intel Xeon).", "Our DFT code, r²SCAN single point with band energies, 2 runs (12 atoms, 4×4×4 k-mesh): 10 s (bands at 3 k-points) and 31 s (bands at 60 k-points) on 4 vCPUs (Intel Xeon).", "Together these used 8.3 vCPU-minutes."]}}